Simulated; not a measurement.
{"film": "amorphous In–Ga–Zn oxide (In:Ga:Zn = 4:1:1)", "defect": "an oxygen vacancy", "method": "Plane-wave PAW DFT in VASP 6.6.1, with the potentials In_d, Ga_d_GW, Zn, O and H, at 450 eV, in a periodic amorphous cell of about 72 metal atoms, made self-consistent at the one k-point (¼, ¼, ¼). Each run begins with a rough one in PBEsol, which in a charged cell gives a BRMIX warning, as it starts from neutral atoms. Every run is a single point at a structure that r²SCAN relaxed in our DFT code, in a cell that a learned potential had quenched. A defect's structure is a minimum from a search about one site. It needn't be the lowest there, nor its charge the stable one. The cell has one defect for about 100 O, and a uniform background cancels any charge. Its O are matched to the perfect film's by the least movement, which also names any vacant site, and a distance from the defect is from the nearest of that site and its H. r²SCAN and LAK are meta-GGAs, and HSE06 is a screened hybrid. A shift is a core electron's binding energy, as XPS sees it, less its element's mean in the perfect cell. An initial-state shift has no hole, and is that of the depth of r²SCAN's 1s level, for the metals too. A shift with the hole comes from the cost in total energy of taking an electron from one atom's O 1s, In 3d, Ga 2p or Zn 2p shell and out of the cell, while the valence electrons relax, without spin, and the atoms and the other core electrons are held. That cost less the 1s level's depth is set against its mean over eight O, or two atoms of that metal, drawn at random from the perfect cell, and the difference is added to the initial-state shift. A defect's cell is aligned with the perfect one on the levels of the half of the atoms that lie furthest from the defect. The atoms described are any hydroxyl's O, the nearest metal to any H on metal and, where electrons are trapped, the nearby metal or pair of metals whose spheres gain most s electrons in r²SCAN. Beside an H, those must also match the metals that hold the electrons in our DFT code. If that leaves no O or no metal, the most changed one is added, which is that within 4 Å whose 1s level the defect moves most, up or down. In, Ga and Zn count as bonded to O within 2.65, 2.35 and 2.5 Å, and to H within 2.45, 2.2 and 2.25, and H to O within 1.3.", "film's_making": "The film is modelled by 7 cubic, periodic and stoichiometric cells of 174 atoms, with no surface and no hydrogen of their own. A learned potential cooled each from a melt, at 10 K/ps from 1,900 to 700 K, at no pressure. 1 more of this film's cells was dropped for beginning to crystallise. r²SCAN relaxed the cells to zero pressure, though a cube keeps a shear stress of about 1 GPa, and aged them: it put a vacancy (neutral, and +2) or a proton at each O, or a hydride beside each metal atom, relaxed, undid that and relaxed again, and kept any form that was over 0.04 eV lower with no O–O or metal–metal bond. A wider search can still find lower ones. A sputtered or ALD film isn't made so, and its structure may differ.", "known_errors": "An initial-state shift can have the wrong sign beside a defect: in our first 450 or so defects, r²SCAN's hole added 0.4 to 1.0 eV at a hydroxyl, and took 0.3 to 1.0 eV from a metal with trapped electrons, 0.2 ± 0.1 from a hydride's metal and 0.1 ± 0.2 from an O beside a vacancy. Beside a charged defect that was alone, with no free carriers, the shifts would be roughly 0.2 eV higher for each positive charge and lower for each negative one, which can be 100% of them, and that isn't added. The few drawn atoms leave the zero of the shifts with a hole unsure by about 0.04 eV, or 8% of a shift of 0.5 eV. In five defects' cells, a cutoff of 600 eV or four k-points moved r²SCAN's shifts by at most 0.01 eV, or 2% of their mean size. Between gases, such shifts were within about 5% of those of PySCF with all electrons, though each metal had only two or three gases. No larger cell was tried, and no second code has repeated a film.", "lab_check": "Against hydroxyls' measured O 1s shifts in eight crystalline hydroxides and oxyhydroxides, r²SCAN's were 14% (0.16 eV) off on average, mostly too small, which passes our bar of 25%. LAK's and HSE06's were 12% off. In amorphous InGaZnO₄, ZnGa₂O₄ and ZnAl₂O₄, seven separations of O 1s from a metal's line, less the same in that metal's own oxide, were 92% (0.23 eV) off in r²SCAN, which misses that bar, though the sources themselves scatter by 0.1 to 0.3 eV. The shifts of metal–metal bonds in GaSe and InSe had the right sign and were 33% too small, but are too few for a test. No shift at a vacancy or a hydride was checked.", "series": "XPS shifts: oxygen vacancies in amorphous In–Ga–Zn oxide (In:Ga:Zn = 4:1:1)", "cell": {"name": "cell 1, site 140", "atoms_with_no_defect": "In48 Ga12 Zn12 O102", "side_Å": 13.16, "film's_density_g/cm³": 6.37}, "charge": "+2", "metals_about_the_vacant_site_in_the_perfect_film": "In3Ga", "atoms_within_4_Å_of_the_defect_or_described_below,_by_their_numbers_in_this_cell,_xyz_in_Å": "the vacant site: 0.00 0.00 0.00; Ga 50: 1.53 -0.02 -0.59; O 159: 1.06 0.77 1.10; O 121: 0.09 0.83 -1.61; In 15: -0.77 -0.17 1.96; O 150: -1.68 -1.55 0.49; O 82: -2.00 1.20 0.84; O 115: 1.79 -1.73 0.06; In 17: -0.86 2.28 -0.52; In 30: -1.02 -2.16 -1.40; O 76: -2.33 -0.64 -2.19; O 114: 0.53 -1.77 2.74; O 157: 0.78 -2.08 -2.45; O 161: 2.65 0.67 -1.87; In 14: -3.32 -0.11 -0.27; Ga 51: 1.55 2.48 1.68; O 96: -0.15 3.33 1.19; In 40: 0.70 -3.30 1.22; Zn 69: 1.19 1.23 -3.24; Zn 62: -1.49 0.38 -3.64; O 131: -1.16 1.37 3.55", "atoms": [{"line": "O 1s of atom 121", "is": "the most changed O within 4 Å", "neighbours_(and_how_many_O_each_metal_has)": "Ga at 1.96 Å (4 O), Zn at 2.01 Å (4 O), In at 2.05 Å (4 O)", "from_the_defect_Å": 1.81, "in_the_perfect_film": "Zn at 1.93 Å (4 O), Zn at 1.94 Å (4 O), In at 2.01 Å (5 O), Zn at 2.16 Å (5 O)", "moved_from_there_Å": 1.36, "initial-state_shift_in_r²SCAN_eV": 0.38, "of_which_the_change_from_the_perfect_film_eV": 0.46, "shift_with_the_hole_eV": {"r²SCAN": 0.31, "LAK": 0.33, "HSE06": 0.33}}, {"line": "Zn 2p of atom 62", "is": "the most changed metal within 4 Å", "neighbours": "O at 1.92, 1.97, 2.03 and 2.44 Å; nearest metal Zn at 2.84 Å", "from_the_defect_Å": 3.95, "in_the_perfect_film": "O at 1.87, 1.94, 1.99 and 2.19 Å; nearest metal Zn at 2.94 Å", "moved_from_there_Å": 0.2, "initial-state_shift_in_r²SCAN_eV": 0.25, "of_which_the_change_from_the_perfect_film_eV": 0.5, "shift_with_the_hole_eV": {"r²SCAN": 0.26, "LAK": 0.32, "HSE06": 0.29}}], "other_atoms_within_4_Å": {"columns": "the atom (and its neighbours), its distance from the defect in Å, its initial-state shift in r²SCAN, and the change in that from the perfect film, in eV", "rows": ["Ga 50 (4 O) 1.64 0.25 0.40", "O 159 (InGa2) 1.71 0.45 0.30", "In 15 (6 O) 2.11 0.40 -0.18", "O 150 (In4) 2.34 0.13 -0.04", "O 82 (In4) 2.48 0.19 0.06", "O 115 (In2Ga, was In2GaZn) 2.49 -0.33 -0.22", "In 17 (4 O, was 5 O) 2.49 0.53 0.36", "In 30 (5 O, was 6 O) 2.77 -0.09 0.01", "O 76 (In2Zn2) 3.26 -0.25 -0.14", "O 114 (In3Zn) 3.30 0.68 -0.23", "O 157 (InGaZn) 3.31 0.04 -0.11", "O 161 (Ga2Zn) 3.31 -0.04 -0.31", "In 14 (6 O) 3.34 -0.03 -0.18", "Ga 51 (4 O, was 5 O) 3.37 0.14 0.02", "O 96 (In3Ga) 3.53 0.17 -0.04", "In 40 (5 O) 3.59 0.18 -0.32", "Zn 69 (4 O) 3.67 0.17 0.45", "O 131 (In3Zn) 3.98 0.50 -0.17"]}, "initial-state_shifts_in_r²SCAN_of_the_cell's_101_O": {"mean_change_from_the_perfect_film_of_the_11_within_4_Å_eV": -0.04, "greatest_eV": {"here": 0.68, "at_the_same_sites_in_the_perfect_film": 0.9}, "number_over_+0.8_eV": {"here": 0, "at_the_same_sites_in_the_perfect_film": 1}}, "rough_addition_to_the_shifts_beside_the_defect_if_it_were_alone,_with_no_background_or_free_carriers,_as_a_point_charge_in_the_film's_calculated_static_permittivity_eV": 0.36, "mean_seconds_for_one_hole_on_16_vCPUs,_with_the_last_two_starting_from_r²SCAN's_orbitals": {"the start in PBEsol": 230, "r²SCAN": 463, "LAK": 670, "HSE06": 2757}, "run_times": ["r²SCAN ground state, with core levels and field gradients, in VASP, 2 runs (173 to 174 atoms): 475 to 522 s each on 16 vCPUs (Intel Xeon).", "single points with a core hole in r²SCAN, then LAK, then HSE06, in VASP, 2 runs (173 atoms): 3,999 to 4,245 s each on 16 vCPUs (AMD EPYC, Intel Xeon).", "LAK ground state, with core levels and field gradients, in VASP (173 atoms): 639 s on 16 vCPUs (AMD EPYC).", "HSE06 ground state, with core levels and field gradients, in VASP (173 atoms): 3,260 s on 16 vCPUs (AMD EPYC)."]}